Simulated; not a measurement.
{"formula": "NaTlGeF6", "space_group": "P312", "property": "effective masses", "method": {"name": "r²SCAN without spin–orbit coupling or phonons, as the bare bands' conductivity masses, averaged over each edge's carriers at 300 K", "program": "The DFT code and BoltzTraP2 26.3.1", "known_error": "Without spin–orbit coupling, masses in compounds of Tl, Pb, Bi, Po or At can be far off, and in our tests on two lead chalcogenides were about four times the measured ones or more."}, "notes": ["A carrier's mass is the harmonic mean over directions.", "The distance to the next band is the least at one k-point, among the states within 0.1 eV of the edge.", "Spin–orbit coupling on its heavy atoms can change the masses markedly.", "Coordinates of k are in the reciprocal axes of the conventional cell.", "The remaining notes are on the crystal's structure and ground state.", "Without spin–orbit coupling, the gap in r²SCAN of a halide of Tl or Pb is typically about 10% too narrow.", "With spin–orbit coupling a gap in r²SCAN is usually too narrow, so it needn't be nearer the real one than the gap without."], "structure": {"cell": {"a": 5.599, "c": 5.691}, "sites": [["Na", "1a", 0, 0, 0], ["Tl", "1d", "1/3", "2/3", 0.5], ["Ge", "1e", "2/3", "1/3", 0], ["F", "6l", 0.3961, 0.0746, 0.8184]], "relaxed_in": "r²SCAN", "starting_structure": "a calculated one from the Alexandria database"}, "values": {"electron_mass_mₑ": 0.66, "electron_masses_by_direction_mₑ": {"in the ab plane": 0.73, "along c": 0.55}, "electron_density_of_states_mass_mₑ": 0.66, "effective_density_of_conduction_states_at_300_K_per_cm3": 1.3e+19, "conduction_bottom_at": "A", "distance_to_the_next_conduction_band_eV": 1.78, "hole_mass_mₑ": 1.6, "hole_masses_by_direction_mₑ": {"in the ab plane": 1.9, "along c": 1.2}, "hole_density_of_states_mass_mₑ": 2.4, "effective_density_of_valence_states_at_300_K_per_cm3": 9.5e+19, "valence_top_at": "near k = (0.33, 0.33, 0.19)", "distance_to_the_next_valence_band_eV": 1.48}, "ground_state": {"method": "r²SCAN", "program": "dft", "energy_above_hull_meV_per_atom": 25, "magnetic_order": "none"}, "run_times": {"this_property": ["r²SCAN single point with band energies, 3 runs (9 atoms, 4×4×4 k-mesh): from 4 s (bands at 1 k-point) to 9 s (bands at 42 k-points) on 4 vCPUs (AMD EPYC), summing to 20 s.", "r²SCAN single point with band energies, 3 runs (9 atoms, 4×4×4 k-mesh): from 10 s (bands at 234 k-points) to 12 s (bands at 320 k-points) on 16 vCPUs (Intel Xeon), summing to 34 s.", "BoltzTraP2, band interpolation and Boltzmann transport (9 atoms, 2 bands, 305 irreducible k-points): 5 s on 4 vCPUs (Intel Xeon).", "Together these used 11 vCPU-minutes."]}}